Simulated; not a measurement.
{"formula": "Cs3SnSb3", "space_group": "Cm", "property": "band gap", "method": {"name": "HSE06, without phonons or spin–orbit coupling, but for the values that name the coupling", "program": "dft", "known_error": "In our tests on 27 semiconductors to which it gave under 1 eV, HSE06 missed the measured gap by 0.2 eV on average."}, "notes": ["The change that spin–orbit coupling makes to the gap is from HSE06 made self-consistent with it.", "In our tests on 16 gaps under 4 eV, HSE06 with the coupling was 0.2 eV narrower than measured on average, and it can be 1 eV narrower in an ionic crystal.", "Coordinates of k are in the reciprocal axes of the conventional cell."], "caution": "Some of these results are doubtful; see the notes after them.", "structure": {"cell": {"a": 18.917, "b": 4.376, "c": 7.5, "beta": 97.83}, "sites": [["Cs", "2a", 0, 0, 0], ["Cs", "2a", 0.2918, 0, 0.7432], ["Cs", "2a", 0.5882, 0, 0.5005], ["Sn", "2a", 0.2101, 0, 0.2488], ["Sb", "2a", 0.3655, 0, 0.2462], ["Sb", "2a", 0.6714, 0, 0.0049], ["Sb", "2a", 0.9175, 0, 0.4784]], "relaxed_in": "r²SCAN+rVV10", "starting_structure": "a calculated one, made by putting other elements into a structure from the Materials Project or the Crystallography Open Database and relaxing it with the learned potential PET-OMat"}, "values": {"band_gap_eV": 0.22, "gap_type": "direct", "valence_top_at": "zone-boundary point k = (0, 0, 0.5)", "conduction_bottom_at": "zone-boundary point k = (0, 0, 0.5)", "least_direct_gap_eV": 0.22, "band_gap_with_spin_orbit_eV": 0.16, "least_direct_gap_with_spin_orbit_eV": 0.16}, "ground_state": {"method": "r²SCAN+rVV10", "program": "dft", "energy_above_hull_meV_per_atom": 28, "band_gap_eV": 0.0, "band_gap_with_spin_orbit_eV": 0.0, "magnetic_order": "none"}, "notes_on_the_results": {"notes": ["In so narrow a gap the coupling may have inverted the bands, which this calculation doesn't check.", "The remaining notes are on the crystal's structure and ground state.", "The ground state's bands, in r²SCAN+rVV10, touch or overlap only slightly, and that functional can close a real gap."]}, "run_times": {"this_property": ["HSE06 single point with band energies, 9 runs (7 atoms): from 11 s (16 k-points, bands at 6 k-points) to 48 s (48 k-points, bands at 5 k-points) on 16 vCPUs, summing to 3.5 min.", "HSE06+SOC single point with band energies, 5 runs (7 atoms, 30 k-points): from 3.0 min (bands at 7 k-points) to 6.7 min (bands at 14 k-points) on 16 vCPUs (Intel Xeon), summing to 24 min.", "Together these used 7.4 vCPU-hours."]}}